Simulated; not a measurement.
{"material": "amorphous Hf₅₅Lu₃₄Al₁₁ oxide", "nominal_atomic_percent": {"Al": 3.96, "Hf": 19.82, "Lu": 12.25, "O": 63.96}, "how_its_cells_were_made": "The learned potential PET-MAD-S 1.6 cooled 6 melts of about 99 atoms (starting temperature 4100 to 4500 K) at 91 to 99 K/ps, with its pressure corrected to DFT's, to 45% of their starting temperature, and then to 300 K in a few ps. VASP, in r²SCAN+rVV10 without spin, then relaxed each glass's atoms and volume at 0 K. Springs kept the hot anions from pairing. So fast a quench leaves more disorder than a real glass has, and the composition may really crystallise or unmix.", "cell": "Number 1 of 6. One cell's values scatter about the glass's.", "atoms_in_the_cell": {"Al": 4, "Hf": 20, "Lu": 12, "O": 64}, "structure": {"method": "A learned potential's quench, last relaxed in r²SCAN+rVV10 by our DFT code.", "cubic_cell_side_angstrom": 10.889, "positions_angstrom": {"Al": [[3.33, 5.24, 0.48], [5.27, 9.97, 0.8], [8.72, 5.06, 6.99], [7.22, 8.48, 9.86]], "Hf": [[0.47, 4.34, 5.88], [2.65, 9.64, 2.38], [1.72, 0.62, 8.38], [9.15, 0.16, 6.4], [5.16, 1.4, 9.96], [0.19, 7.0, 1.58], [5.85, 5.22, 9.32], [2.33, 2.05, 0.55], [1.25, 5.65, 9.47], [3.41, 2.02, 5.36], [6.71, 2.71, 6.99], [8.14, 8.2, 7.13], [8.38, 2.76, 4.1], [2.82, 9.68, 5.44], [3.39, 3.54, 8.2], [8.21, 1.04, 1.19], [3.07, 6.68, 6.81], [8.27, 8.8, 2.23], [5.64, 3.57, 2.11], [5.76, 0.64, 3.69]], "Lu": [[0.27, 7.69, 4.97], [2.68, 5.19, 3.71], [8.34, 5.98, 4.07], [9.88, 2.43, 8.82], [2.89, 8.53, 10.22], [0.62, 1.79, 3.56], [5.35, 10.09, 7.39], [10.36, 3.47, 0.89], [9.1, 6.11, 10.19], [5.42, 7.59, 4.71], [5.74, 6.83, 1.15], [10.44, 9.33, 10.37]], "O": [[8.71, 9.07, 9.13], [1.18, 6.54, 3.17], [9.33, 10.31, 1.13], [4.64, 0.23, 5.34], [1.89, 0.6, 1.86], [7.05, 6.73, 10.22], [0.05, 7.19, 10.01], [1.98, 3.36, 4.63], [1.44, 9.95, 9.58], [9.81, 5.41, 1.39], [3.1, 10.59, 7.32], [7.34, 10.02, 6.45], [6.47, 0.48, 0.29], [6.88, 7.33, 2.94], [9.62, 7.73, 3.29], [6.68, 8.85, 0.64], [5.9, 1.11, 8.15], [6.91, 1.98, 2.51], [1.4, 9.27, 3.89], [4.58, 2.49, 3.7], [9.7, 1.09, 4.78], [9.76, 9.04, 6.24], [2.45, 7.13, 8.72], [1.41, 3.26, 1.82], [3.19, 1.67, 9.43], [2.04, 0.65, 4.81], [6.24, 4.62, 0.5], [5.23, 3.33, 9.25], [2.12, 2.34, 7.1], [7.31, 10.36, 3.05], [4.16, 5.16, 2.06], [10.48, 4.46, 9.82], [8.86, 6.5, 8.03], [4.38, 2.44, 0.81], [8.34, 1.66, 7.53], [10.07, 3.9, 7.3], [7.88, 4.09, 5.68], [10.27, 3.62, 4.31], [8.78, 2.28, 10.67], [7.32, 7.05, 5.67], [4.45, 10.23, 10.08], [10.69, 0.62, 7.74], [6.98, 1.71, 5.17], [1.83, 4.83, 7.67], [4.36, 8.33, 6.43], [9.55, 2.11, 2.36], [4.66, 2.98, 6.63], [9.22, 7.84, 0.71], [1.78, 8.28, 6.37], [3.93, 8.92, 3.88], [4.57, 10.82, 2.2], [9.9, 5.89, 5.65], [6.34, 8.44, 8.36], [4.43, 5.4, 7.89], [4.15, 6.01, 4.99], [7.27, 4.35, 3.15], [4.38, 6.3, 10.45], [0.72, 1.89, 10.18], [1.63, 5.93, 5.51], [7.38, 4.37, 8.14], [1.32, 8.73, 1.06], [1.81, 6.08, 0.57], [2.66, 4.14, 10.15], [4.11, 8.51, 1.18]]}}, "density": {"method": "The volume that VASP's r²SCAN+rVV10 gave after the learned potential's quench.", "known_error": "It was 4% from the measured density (root mean square) in 45 oxide glasses and dense films.", "g_per_cm3": 8.75}, "thermal_conductivity": {"method": "Calculated by the harmonic theory of Allen and Feldman, in r²SCAN+rVV10 without spin, by our plane-wave PAW DFT code. That relaxed the cell's atoms again at its volume, to 0.003 eV/Å, and found its force constants by perturbation theory, at 500 eV and Γ. They were interpolated to 4×4×4 wavevectors, with the long-ranged forces of the Born charges. A mode's diffusivity sums its couplings to the others by the heat flux, and we gave that sum's delta function a Gaussian's standard deviation of 1.1 meV, which is four spacings of the lower half of the modes. The modes have Bose–Einstein statistics, and the structure is frozen at every temperature. Anharmonicity, the long free paths of sound waves, any electrons' heat and a film's interfaces are left out.", "known_error": "It usually reads low, and it failed its check on films. For about 55 bulk oxide glasses at room temperature, it gave a median 0.8 of the measured value, and 0.65 to 1.1 for eight in ten. About a quarter of those were measured as diffusivities, which we multiplied by our own heat capacities. For 19 oxide and nitride films the median was 0.8 too, but that range was 0.5 to 1.6, and it predicted the changes between one laboratory's films no better than assuming none. In–Zn and In–Ga–Zn oxides read 0.45 to 0.75, and no oxide of Hf or Zr could be checked. Other temperatures are nearly unchecked, and the cold values can be much lower still, as Si₃N₄'s was at 100 K.", "at_300_k_w_per_m_k": 0.76, "along_x_y_and_z_at_300_k_w_per_m_k": [0.773, 0.742, 0.766], "by_temperature_w_per_m_k": {"100 K": 0.378, "150 K": 0.519, "200 K": 0.626, "250 K": 0.704, "300 K": 0.76, "400 K": 0.831, "500 K": 0.869, "600 K": 0.893}}, "dielectric_response": {"method": "Perturbation theory in r²SCAN+rVV10 by our DFT code, on a shifted 2×2×2 mesh, with the ions' part from the harmonic modes at Γ. One soft mode can dominate that part in a cell.", "known_error": "These weren't themselves checked against measurements. In 356 oxide cells both constants were a median 2% above those of a method in VASP, whose static constant erred by about 25% against measured oxides. That one was 1.6 to 1.8 times too high for five of nine films with much La or Zr, and only 0.4 to 0.6 of the four highest measured constants, those of Nb₂O₅, SrTa₂O₆, LaLuO₃ and a bismuth borate.", "electronic_dielectric_constant": 4.01, "static_dielectric_constant": 16.6, "mean_born_charges_e": {"Al": 2.83, "Hf": 4.86, "Lu": 3.74, "O": -2.4}}, "run_times": ["r²SCAN+rVV10 relaxation, perturbation theory with a field and Allen–Feldman sums in our DFT code (100 atoms): 873 s on 16 vCPUs (AMD EPYC)."]}